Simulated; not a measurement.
{"formula": "NbS3", "space_group": "P-1", "property": "point defect", "of": {"defect": "P on S's site", "site": ["S", "2i", 0.0352, 0.133, 0.837]}, "method": {"name": "DD-RSH-CAM supercell at one k-point, with the atoms held where r²SCAN+rVV10 left them after a search in PBEsol, and corrected for its size", "program": "VASP 6.6.1, with our DFT code for the band gap and the permittivities, and pydefect 0.10.1 for the correction", "known_error": "Four deep acceptors' levels were 0.4 to 1.2 eV deeper than measured."}, "notes": ["VASP then ran DD-RSH-CAM on three of the defect's structures and on the perfect cell, with the atoms held. Those are the states that were stable in r²SCAN or might become so, and the hybrid hasn't tested any other charge. The valence-band top is the perfect cell's highest level, moved by r²SCAN's step from its k-point to the true top, and the gap of 1.1 eV is DD-RSH-CAM's by our DFT code. DD-RSH-CAM's share of exact exchange falls from 100% at short range to 11% at long range, which is the inverse of the crystal's electronic permittivity, and is half way between at 0.4 Å. Where a band edge is made of d levels whose shell isn't full, DD-RSH-CAM's gap can be far too wide: by 1 to 3 eV in the monoxides from MnO to NiO (Liu et al., 2020, J. Phys.: Condens. Matter 32, 015502). In our tests it is 0.7 eV too wide in TiO₂, whose shell is empty, and in LiCoO₂, whose cobalt has no moment, it is 6.5 eV where HSE06 gives 4.2.", "Only the nearest neighbours are listed, so longer bonds may be left out."], "caution": "Some of these results are doubtful; see the notes after them.", "structure": {"cell": {"a": 4.995, "b": 6.755, "c": 9.184, "alpha": 90.07, "beta": 97.19, "gamma": 90.02}, "sites": [["Nb", "2i", 0.2137, 0.0973, 0.3447], ["Nb", "2i", 0.2166, 0.6492, 0.3537], ["S", "2i", 0.0244, 0.6229, 0.8127], ["S", "2i", 0.0352, 0.133, 0.837], ["S", "2i", 0.26, 0.3661, 0.544], ["S", "2i", 0.2651, 0.8856, 0.5633], ["S", "2i", 0.3661, 0.8678, 0.1564], ["S", "2i", 0.3779, 0.3764, 0.1857]], "relaxed_in": "r²SCAN+rVV10", "starting_structure": "a calculated one from the Materials Project"}, "values": {"host_band_gap_eV": 1.1, "stable_charges": [1, 0, -1], "transition_levels": [{"charges": "+1/0", "above_valence_band_eV": 0.47, "below_conduction_band_eV": 0.63}, {"charges": "0/-1", "above_valence_band_eV": 0.92, "below_conduction_band_eV": 0.18}]}, "ground_state": {"method": "r²SCAN+rVV10", "program": "our DFT code", "energy_above_hull_meV_per_atom": 21, "magnetic_order": "none"}, "notes_on_the_results": {"notes": ["Charges from +1 to −1 were calculated, in a supercell of 64 atoms whose images lie 11.4 Å apart. There, at one mean-value k-point, away from Γ, VASP relaxed ten defect structures with PBEsol, and then, with r²SCAN+rVV10, the best at each charge that the defect held. A relaxation stops, often at its first step in the second functional, once it is predicted to gain under 4 meV more in the first or 8 meV in the second, and that gain is counted. One that runs out of steps may have up to 50 meV left. The size correction (after Kumagai and Oba) uses a static permittivity of 6.5 to 13.2 by axis. Of three sites it is on the one that is lowest at a charge of −1, by 0.10 and 0.67 eV in PBEsol. Its other charges were started only there, and on another site its levels may differ. Of the six sites that S has, only three were calculated.", "As the Fermi level rises through the gap, the defect's charge goes from +1 to 0, then −1. (+1/0) lies 0.47 eV above the valence-band top and 0.63 eV below the conduction-band bottom. (0/−1) lies 0.92 eV above the valence-band top and 0.18 eV below the conduction-band bottom.", "Counting from the valence-band top, the study from r²SCAN+rVV10's energies, in HSE06's gap of 1.1 eV, has (+1/0) at 0.54 eV; (0/−1) at 0.93 eV. That puts (+1/0) 0.55 eV and (0/−1) 0.16 eV below HSE06's conduction-band bottom.", "At a charge of −1, it has 1 S at 2.06 Å, where S had 1 S at 2.01 Å. At a charge of 0, with one unpaired electron and 76% of the atoms' spin on two Nb, it has 1 S at 2.07 Å and 2 Nb at 2.50 Å, where S had 1 S at 2.01 Å and 2 Nb at 2.50 Å. At a charge of +1, it has 1 S at 2.07 Å and 2 Nb at 2.50 to 2.53 Å, where S had 1 S at 2.01 Å and 2 Nb at 2.50 Å.", "The remaining notes are on the crystal's structure and ground state.", "The crystal lies 21 meV per atom above another structure of this formula, one from the Materials Project in space group P2_1/m.", "In r²SCAN+rVV10, a gap as narrow as this crystal's is often half the real one, or less."]}, "run_times": {"this_property": ["Our DFT code, r²SCAN DFPT permittivity and Born charges with their ground state (16 atoms, 128 k-points, further k-points of its own for the field's response): 6.7 min on 16 vCPUs (Intel Xeon).", "Our DFT code, RPA@r²SCAN dielectric matrix at one q-point with its ground state (16 atoms, 2 k-points, 1,282 empty bands, 150 eV screening cutoff): 70 s on 16 vCPUs (AMD EPYC).", "Our DFT code, DD-RSH-CAM single point (16 atoms, 64 k-points): 2.6 min on 32 vCPUs (AMD EPYC).", "Our DFT code, DD-RSH-CAM's screened stand-in single point with band energies (16 atoms, 64 k-points, bands at 6 k-points): 4.0 min on 32 vCPUs (AMD EPYC).", "Our DFT code, r²SCAN single point, 2 runs (16 atoms): 10 s (36 k-points) and 17 s (128 k-points) on 4 vCPUs.", "Our DFT code, r²SCAN single point with band energies, 2 runs (16 atoms, 84 k-points): 8 s (bands at 76 k-points) and 23 s (bands at 230 k-points) on 16 vCPUs.", "Our DFT code, r²SCAN single point with band energies, 3 runs (16 atoms): from 12 s (84 k-points, bands at 30 k-points) to 19 s (84 k-points, bands at 15 k-points) on 4 vCPUs, summing to 49 s.", "Our DFT code, HSE06 single point with band energies (16 atoms, 64 k-points, bands at 5 k-points): 87 s on 32 vCPUs (AMD EPYC).", "Our DFT code, r²SCAN DFPT Γ-point phonons, permittivity and Born charges with their ground state (16 atoms, 128 k-points, further k-points of its own for the field's response): 3.3 min on 16 vCPUs (AMD EPYC).", "pydefect, finite-size charge corrections, 12 runs: 2 to 4 s each on 4 vCPUs, summing to 33 s.", "Its runs, timed or not, include those on the perfect crystal, and the semilocal search for the defect's structures."]}}